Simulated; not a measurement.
{"formula": "PbFePtO6", "space_group": "P-3", "property": "altermagnetism and spin splitting", "method": {"name": "r²SCAN", "program": "dft", "known_error": "Its classing of a given order agreed with a second analysis for all 137 antiferromagnets in our tests, so it is as sure as the calculated order and structure."}, "notes": ["The values leave out spin–orbit coupling.", "The remaining notes are on the crystal's structure and ground state.", "The ground state's two gaps alone don't show whether spin–orbit coupling has inverted the bands.", "With spin–orbit coupling a gap in r²SCAN is usually too narrow, unless the bands are inverted, so it needn't be nearer the real one than the gap without.", "r²SCAN can choose the wrong magnetic order, or give one to a crystal that really has none."], "caution": "The crystal's structure or ground state is in some doubt; see the notes after the results.", "structure": {"cell": {"a": 5.085, "c": 9.741}, "sites": [["Pb", "1a", 0, 0, 0], ["Pb", "1b", 0, 0, 0.5], ["Fe", "2d", "1/3", "2/3", 0.2426], ["Pt", "2d", "1/3", "2/3", 0.7641], ["O", "6g", 0.0189, 0.3676, 0.1306], ["O", "6g", 0.0189, 0.6298, 0.3445]], "relaxed_in": "r²SCAN", "starting_structure": "a calculated one from the Alexandria database"}, "values": {"is_altermagnet": false, "largest_spin_moment_within_a_sphere_μB": 2.19}, "ground_state": {"method": "r²SCAN", "program": "dft", "energy_above_hull_meV_per_atom": 51, "magnetic_order": "antiferromagnetic"}, "notes_on_the_results": {"notes": ["In the calculated order, spins are parallel out to 5.09 Å, and opposed in all of the Fe–Fe pairs at 5.56 Å and in all at 5.81 Å. The real crystal's pattern can be another.", "It isn't an altermagnet, since an inversion takes one spin's atoms to the other's, which makes the two spins' bands the same at every k-point. None of the orders that were searched is one.", "The remaining notes are on the crystal's structure and ground state.", "The crystal's relaxation began in space group P-31c with 18 atoms in the primitive cell, and didn't keep that symmetry.", "Against the structure on which the magnetic orders were first compared, the lowest one's relaxation strains the crystal by up to 2.5% and shifts atoms by up to 0.15 Å.", "Without a U, the gap in r²SCAN of a compound with moments on an open d shell can be several times too narrow."]}}